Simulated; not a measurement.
{"formula": "FrCeS2", "space_group": "R-3m", "property": "relaxed structure and formation energy", "method": {"name": "r²SCAN+rVV10", "program": "dft", "known_error": "On compounds with a large volume per atom in our tests, it missed measured formation enthalpies by 0.06 eV per atom and volumes by 1.7% on average."}, "notes": ["A learned potential took the relaxation's first steps, and DFT finished it. No distortion of lower symmetry was looked for, except any that an order of spins or orbitals brings, so the crystal may be unstable against one.", "The values with spin–orbit coupling rest on a further run, with no atom moved and the spins started along c. All the others leave it out.", "The hull is built from a list of measured and predicted phases of these elements, in the same method. Most of those were relaxed by a learned potential and then loosely by DFT, which in a few left the potential's cell as it was.", "The formation energy is relative to bcc Fr (a calculated form, as the solid has never been made), fcc Ce and orthorhombic S₈.", "Nearly all the compounds of Fr from which the hull is built are copies of like elements' compounds, so a missing competing phase is likelier than usual.", "r²SCAN leaves the 4f electron of trivalent Ce at the Fermi level, which can make an insulator a metal. A partly filled 4f shell has several states in r²SCAN, and a calculation can end in one that is up to 0.1 eV per atom above the lowest.", "Francium has no stable isotope, so this crystal is radioactive.", "Beside the open 4f shell of trivalent Ce, Eu or Yb, the gap in r²SCAN+rVV10 usually opens at the 4f levels, and was 4 to 8 times too narrow in our tests on five oxides.", "r²SCAN+rVV10 can choose the wrong magnetic order, or give one to a crystal that really has none.", "The moment on Ce is the spin alone, without the orbital moment, which opposes the spin and is usually larger."], "caution": "Some of these results are doubtful; see the notes after them.", "values": {"formation_energy_eV_per_atom": -2.084, "energy_above_hull_meV_per_atom": 0, "band_gap_eV": 0.64, "gap_is_direct": false, "least_direct_gap_eV": 0.65, "density_g_per_cm3": 5.49, "volume_Å3_per_atom": 32.3, "magnetic_order": "ferromagnetic", "kind_of_order_is_decided_in_this_method": false, "net_moment_μB_per_formula_unit": 1.0, "formation_energy_with_spin_orbit_eV_per_atom": -2.085, "band_gap_with_spin_orbit_eV": 0.61, "dimensions_of_bonding": 3, "is_polar": false, "nearest_neighbours_Å": {"Ce–S": 2.88, "Fr–S": 3.58}, "neighbours": {"Fr": "6 S at 3.58 Å", "Ce": "6 S at 2.88 Å [CeS₆ octahedron, angles 85 to 95°]", "S": "3 Ce at 2.88 Å and 3 Fr at 3.58 Å"}, "lowest_mixture_of_other_formulas": [{"formula": "Ce2S3", "space_group": "Pnma", "share_of_atoms": 0.625, "formation_energy_eV_per_atom": -2.417, "structure_is_from": "the Materials Project"}, {"formula": "Fr2S", "space_group": "Pnma", "share_of_atoms": 0.375, "formation_energy_eV_per_atom": -1.187, "structure_is_by_analogy": true}], "energy_above_that_mixture_meV_per_atom": -128}, "structure": {"cell": {"a": 4.27, "c": 24.544}, "sites": [["Fr", "3a", 0, 0, 0], ["Ce", "3b", 0, 0, 0.5], ["S", "6c", 0, 0, 0.2277]], "relaxed_in": "r²SCAN+rVV10", "before_relaxation": {"source": "a guess, made by putting other elements into another crystal's structure, with its cell estimated from like compounds, by learned potentials and a fit to DFT's volumes", "space_group": "R-3m", "cell": {"a": 4.34, "c": 24.445}, "sites": [["Fr", "3a", 0, 0, 0], ["Ce", "3b", 0, 0, 0.5], ["S", "6c", 0, 0, 0.2286]]}}, "notes_on_the_results": {"notes": ["The lowest orders that were compared lie within 1 meV per magnetic atom of each other, so in this method the crystal would order only below about 10 K, if at all, unless other pairs of spins couple more strongly.", "Through its 6 S, Ce shares edges with 6 Ce. That count leaves out Fr.", "Another structure of this formula, one built by analogy with a form of CsNdS₂, in space group P6_3/mmc, lies 2 meV per atom below the crystal, which counts as a tie, and has nearly the same volume.", "The relaxed crystal is itself among the listed phases, one built by analogy with a form of CsCeS₂.", "The magnetic order is undecided, since the lowest states are too close to rank with confidence.", "The gap depends on the order: in r²SCAN+rVV10 and on the same k-points, another state, with opposed spins and no net moment, has a gap that is 0.07 eV wider.", "The band gap is indirect, from a point near k = (0.32, 0.35, 0.29) to the zone-boundary point k = (0, 0.5, 1). Both edges of the gap belong to the majority spin. The least direct gap within one spin lies at the zone-boundary point k = (0, 0.5, 1). Here k is in the reciprocal axes of the conventional cell."]}, "run_times": {"relaxation_and_ground_state": ["The learned potential PET-MAD, first guess at the structure, which DFT may not use (4 atoms): 18 s on 4 vCPUs (AMD EPYC).", "r²SCAN+rVV10 single point, 8 runs: from 15 s (4 atoms, 196 k-points, light settings) to 69 s (4 atoms, 512 k-points, spin-polarised) on 4 vCPUs (Intel Xeon), summing to 4.5 min.", "r²SCAN+rVV10 single point, 5 runs (spin-polarised): from 15 s (8 atoms, 100 k-points, light settings) to 67 s (16 atoms, 128 k-points) on 16 vCPUs (Intel Xeon), summing to 2.8 min.", "r²SCAN+rVV10 relaxation (4 atoms, 196 k-points, spin-polarised, 5 steps): 50 s on 4 vCPUs (AMD EPYC).", "r²SCAN+rVV10 single point with band energies (4 atoms, 512 k-points, bands at 152 k-points, spin-polarised): 12 s on 16 vCPUs (AMD EPYC).", "r²SCAN+rVV10 single point with band energies, 3 runs (4 atoms, spin-polarised): from 32 s (100 k-points, bands at 17 k-points) to 65 s (512 k-points, bands at 29 k-points) on 4 vCPUs (Intel Xeon), summing to 2.6 min.", "r²SCAN+rVV10+SOC single point with band energies (4 atoms, 100 k-points, bands at 17 k-points): 1.9 min on 4 vCPUs (Intel Xeon).", "Together these used 89 vCPU-minutes."]}}